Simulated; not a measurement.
{"series": "Cu(cod)* → Cu(cyclo[CCH2CH2CHCHCH2CH2CH])* + H* (cod is 1,5-cyclooctadiene, C8H12), on the clean faces of conductors", "what_changes": "the face", "about": "These values are gathered from the members' own records, and the series may have further members that aren't given here. A pair of members is compared in the methods that have both. The methods disagree on it if two put it in opposite orders, each by more than any stated margin, and it's otherwise too close to tell if one is within that margin. Signs are counted likewise. A percentage is null where the mean size is within the margin. Agreement between methods doesn't show that they're right.", "quantities": [{"quantity": "the reaction's energy, in eV", "methods_and_checks": ["Plane-wave PAW DFT. rev-vdW-DF2 made the structures and vibrations, from starts that learned potentials proposed, and r²SCAN+rVV10, optB88-vdW and RPBE are single points on those structures. optB88-vdW is close kin to rev-vdW-DF2, so their agreement shows little, and RPBE has no dispersion, so it binds large fragments too weakly. A star marks what is adsorbed. Each fragment is alone in its cell on a clean face, where a film that grows is crowded and rough. Energies are electronic, with no zero-point energy unless they say so. Against 9 binding energies of H, O and small molecules on Ru, Rh and Ir, derived from measurements, the mean absolute error was 0.33 eV (29% of the mean size) in rev-vdW-DF2, 0.49 (43%) in r²SCAN+rVV10, 0.33 (29%) in optB88-vdW and 0.29 (25%) in RPBE. In rev-vdW-DF2, all of them were too strong. RPBE's error is mostly that of NH₃ and two alkanes, which it binds too weakly or not at all. In rev-vdW-DF2, 7 differences between them of over 0.2 eV (0.61 on average) were 25% off, and 100% had the right sign. So rev-vdW-DF2 missed our pass mark (0.2 eV and 25%, with differences under 50% off and 85% right in sign). Trends between faces are barely tested. No measured case had a halogen, a precursor or a large ligand, or was on Mo or a compound. In all 26 whole reactions that were checked against tabulated enthalpies (of metal halides, carbonyls and RuO₄), all four methods put the way from the gaseous precursor to the film too far uphill, by a mean 1.6 to 1.9 eV a molecule (47% to 57% of the mean size). Their spread doesn't show this error, and how it's shared among the steps is unknown."], "members": [{"member": "θ-CuAl₂(001)", "note": "Cu(cyclo[CCH2CH2CHCHCH2CH2CH])* moves an atom of the slab by 0.76 Å, so it doesn't simply lie on the face as that was cut.", "rev-vdW-DF2": 0.32, "r²SCAN+rVV10": 0.52, "optB88-vdW": 0.23, "RPBE": 0.33}, {"member": "θ-CuAl₂(101)", "rev-vdW-DF2": 0.07, "r²SCAN+rVV10": -0.12, "optB88-vdW": 0.08, "RPBE": 0.23}], "agreement": {"margin": 0.05, "all methods but RPBE": {"on_each_member's_sign": {"agree": 1, "disagree": 1}, "on_each_pair's_order": {"agree": 1, "disagree": 0}}, "all methods": {"on_each_member's_sign": {"agree": 1, "disagree": 1}, "on_each_pair's_order": {"agree": 1, "disagree": 0}}, "r²SCAN+rVV10 against rev-vdW-DF2": {"on_each_member's_sign": {"agree": 1, "disagree": 1}, "on_each_pair's_order": {"agree": 1, "disagree": 0}, "mean_difference": 0.005, "mean_absolute_difference_as_percent_of_the_mean_size": 100.0, "mean_absolute_difference_in_changes_between_members_as_percent_of_their_mean_size": 156.0}, "optB88-vdW against rev-vdW-DF2": {"on_each_member's_sign": {"agree": 2, "disagree": 0}, "on_each_pair's_order": {"agree": 1, "disagree": 0}, "mean_difference": -0.04, "mean_absolute_difference_as_percent_of_the_mean_size": 25.6, "mean_absolute_difference_in_changes_between_members_as_percent_of_their_mean_size": 40.0}, "RPBE against rev-vdW-DF2": {"on_each_member's_sign": {"agree": 2, "disagree": 0}, "on_each_pair's_order": {"agree": 1, "disagree": 0}, "mean_difference": 0.085, "mean_absolute_difference_as_percent_of_the_mean_size": 43.6, "mean_absolute_difference_in_changes_between_members_as_percent_of_their_mean_size": 60.0}}}, {"quantity": "the barrier, as the rise from the reactants to the highest of them, the top and the products, in eV", "methods_and_checks": ["Plane-wave PAW DFT. rev-vdW-DF2 made the structures and vibrations, from starts that learned potentials proposed, and r²SCAN+rVV10, optB88-vdW and RPBE are single points on those structures. optB88-vdW is close kin to rev-vdW-DF2, so their agreement shows little, and RPBE has no dispersion, so it binds large fragments too weakly. A star marks what is adsorbed. Each fragment is alone in its cell on a clean face, where a film that grows is crowded and rough. Energies are electronic, with no zero-point energy unless they say so. Against 15 barriers of small molecules on Ru, Rh, Ir and NiAl, derived from measurements (three are those of functionals that match molecular beams, one of them RPBE), the mean absolute error was 0.41 eV (46% of the mean size) in rev-vdW-DF2, 0.50 (55%) in r²SCAN+rVV10, 0.35 (39%) in optB88-vdW and 0.16 (18%) in RPBE. On average rev-vdW-DF2 put the 7 from the gas 0.56 eV (77%) too low, the 5 splittings on the surface 0.29 eV (31%) too low and the 3 recombinations 0.28 eV (22%) too high. In rev-vdW-DF2, 29 differences between them of over 0.2 eV (0.87 on average) were 58% off, and 86% had the right sign. So rev-vdW-DF2 missed our pass mark (0.2 eV and 25%, with differences under 50% off and 85% right in sign). RPBE met it. Trends between faces are barely tested. No measured case had a halogen, a precursor or a large ligand, or was on Mo or a silicide. In all 26 whole reactions that were checked against tabulated enthalpies (of metal halides, carbonyls and RuO₄), all four methods put the way from the gaseous precursor to the film too far uphill, by a mean 1.6 to 1.9 eV a molecule (47% to 57% of the mean size). Their spread doesn't show this error, and how it's shared among the steps is unknown."], "members": [{"member": "θ-CuAl₂(001)", "note": "Cu(cyclo[CCH2CH2CHCHCH2CH2CH])* moves an atom of the slab by 0.76 Å, so it doesn't simply lie on the face as that was cut.", "rev-vdW-DF2": 1.08, "r²SCAN+rVV10": 1.2, "optB88-vdW": 1.07, "RPBE": 1.21}, {"member": "θ-CuAl₂(101)", "rev-vdW-DF2": 1.12, "r²SCAN+rVV10": 1.07, "optB88-vdW": 1.2, "RPBE": 1.31}], "agreement": {"margin": 0.05, "all methods but RPBE": {"on_each_member's_sign": {"agree": 2, "disagree": 0}, "on_each_pair's_order": {"agree": 0, "disagree": 1}}, "all methods": {"on_each_member's_sign": {"agree": 2, "disagree": 0}, "on_each_pair's_order": {"agree": 0, "disagree": 1}}, "r²SCAN+rVV10 against rev-vdW-DF2": {"on_each_member's_sign": {"agree": 2, "disagree": 0}, "on_each_pair's_order": {"agree": 0, "disagree": 0, "too_close_to_tell": 1}, "mean_difference": 0.035, "mean_absolute_difference_as_percent_of_the_mean_size": 7.7, "mean_absolute_difference_in_changes_between_members_as_percent_of_their_mean_size": null}, "optB88-vdW against rev-vdW-DF2": {"on_each_member's_sign": {"agree": 2, "disagree": 0}, "on_each_pair's_order": {"agree": 0, "disagree": 0, "too_close_to_tell": 1}, "mean_difference": 0.035, "mean_absolute_difference_as_percent_of_the_mean_size": 4.1, "mean_absolute_difference_in_changes_between_members_as_percent_of_their_mean_size": null}, "RPBE against rev-vdW-DF2": {"on_each_member's_sign": {"agree": 2, "disagree": 0}, "on_each_pair's_order": {"agree": 0, "disagree": 0, "too_close_to_tell": 1}, "mean_difference": 0.16, "mean_absolute_difference_as_percent_of_the_mean_size": 14.5, "mean_absolute_difference_in_changes_between_members_as_percent_of_their_mean_size": null}}}]}